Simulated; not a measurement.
{"formula": "YScO3", "space_group": "Ibca", "property": "barrier to an ion's migration", "of": {"ion": "O", "charge": -2, "mechanism": "vacancy", "path": "the easiest"}, "method": {"name": "r²SCAN in a supercell, on paths from nudged elastic bands in the learned potential PET-MAD", "program": "The DFT code, with UPET 0.3.1 and ASE 3.30 for the paths", "known_error": "For doubly charged ions in crystals without moments we have compared only four barriers with measurements, which plain r²SCAN missed by 0.1 to 0.3 eV, three of them too low."}, "notes": ["The barrier is the least energy, above the lowest form of one isolated vacancy, at which the hops that were found join into an endless path. The energy to make the vacancy, its binding to other defects, and zero-point motion are left out.", "The supercell has 80 atoms and repeats every 10.2 Å, with the crystal's lattice held. The vacancy is made by removing O²⁻, against a uniform background charge, so no polaron goes with it.", "The potential's own figures and the neighbours at the saddle come from structures that the learned potential PET-MAD relaxed and DFT didn't. The potential was trained on r²SCAN, and has no notion of charge.", "An element's sites are numbered in the order in which the structure lists them.", "The search follows a limited number of forms and hops, and can miss a lower path.", "Fixed settings of the search for hops, unless a run says otherwise: BFGS relaxes the defect's forms to 0.015 eV/Å or for 150 steps, whichever comes first. Each hop is first relaxed halfway along, in up to 5 of the roomiest ways past the atoms in between. Only hops that may bear on a barrier, and a few more, get a band, by one of those ways. Another way gets one only if its middle lies below that band's top, so a lower way can be missed. A band starts with 5 to 9 images between its ends, and has springs of 1 eV/Å² and the improved tangent. FIRE moves it to 0.3 eV/Å or for 25 steps, and then, with its top image climbing and looser limits for the others, to 0.04 eV/Å or for 80 steps. A band that passes a resting place is split there. A top image that hasn't settled is then moved on its own, by BFGS. A hop is given up if its ends relax to other places, if over 0.12 eV/Å is left on its top image, or if an atom jumps over 2.2 Å between images. In a larger cell BFGS relaxes each form and saddle to 0.01 eV/Å or for 110 steps, with a saddle kept from moving along its band. Any band still running 120 minutes into the search is stopped, and so is any relaxation at 180 minutes.", "Fixed settings of DFT's correction of a hop: it takes up to 10 quasi-Newton steps, which start from the potential's force constants and move no atom over 0.2 Å. They end once the next is predicted to change the energy by under 0.02 eV, or 0.06 after the last that is allowed, and that change is added. A saddle whose first forces reach 0.15 eV/Å (rms) is also tested by a step off it, if any step is left.", "The remaining notes are on the crystal's structure and ground state.", "The gap in r²SCAN is typically 20 to 30% too narrow, by our tests."], "caution": "Some of these results are doubtful; see the notes after them.", "values": {"barrier_eV": 0.87, "path_crosses_the_crystal": "along a", "hops_calculated_in_DFT": [{"between": "O2 and O3", "length_Å": 2.83, "saddle_above_the_lowest_form_eV": 0.58}, {"between": "O1 and O3", "length_Å": 2.83, "saddle_above_the_lowest_form_eV": 0.74}, {"between": "O2 and O3", "length_Å": 2.82, "saddle_above_the_lowest_form_eV": 0.87}, {"between": "O2 and O2", "length_Å": 2.86, "direction": "in the bc plane", "saddle_above_the_lowest_form_eV": 0.97}, {"between": "O2 and O1", "length_Å": 2.99, "saddle_above_the_lowest_form_eV": 0.99}, {"between": "O1 and O3", "length_Å": 3.32, "direction": "along ⟨110⟩", "saddle_above_the_lowest_form_eV": 1.0}, {"between": "O1 and O3", "length_Å": 2.7, "saddle_above_the_lowest_form_eV": 1.07}, {"between": "O2 and O1", "length_Å": 2.85, "saddle_above_the_lowest_form_eV": 1.12}], "energy_above_the_lowest_form_eV": {"O2": 0.0, "O1": 0.18, "O3": 0.26}, "neighbours_of_the_moving_ion": {"at_the_limiting_saddle": "1 Sc at 1.95 Å and 1 Y at 2.10 Å", "nearest_other_atom_there": "Y at 2.46 Å", "nearest_Sc_there_had_they_not_moved": "1.71 Å", "nearest_Sc_when_it_is_on_its_lattice_site": "2 at 2.10 to 2.21 Å"}, "by_the_learned_potential_alone": {"barrier_without_size_correction_eV": 0.96, "energies_along_the_limiting_hop_without_size_correction_eV": [0.0, 0.2, 0.73, 0.96, 0.78, 0.48, 0.24], "limiting_hop_bows_by_Å": 0.4}}, "structure": {"cell": {"a": 10.187, "b": 10.213, "c": 10.293}, "sites": [["Y", "8d", 0.25, 0.0322, 0], ["Y", "8e", 0, 0.25, 0.0361], ["Sc", "8b", 0.25, 0.25, 0.25], ["Sc", "8c", 0.4626, 0, 0.25], ["O", "16f", 0.1098, 0.1505, 0.8744], ["O", "16f", 0.1163, 0.1082, 0.1616], ["O", "16f", 0.1577, 0.1224, 0.6182]], "relaxed_in": "r²SCAN", "starting_structure": "an ordered model of a disordered alloy, made by putting other elements into a structure from the Materials Project or the Crystallography Open Database and relaxing it with the learned potential PET-OMat"}, "ground_state": {"method": "r²SCAN", "program": "dft", "energy_above_hull_meV_per_atom": 38, "magnetic_order": "none"}, "notes_on_the_results": {"notes": ["As the potential relaxes it in this supercell, without DFT, the vacancy is lowest at O2. It is 0.17 eV higher at O1 and 0.23 eV higher at O3.", "For the limiting saddle, 1 of the other forms and 2 of the other saddles, DFT's energy is that of a structure which the potential relaxed and DFT didn't, since DFT's forces on it were already small. The path also needs 1 other kind of hop, with a lower saddle, which this calculation left to the potential.", "The barrier isn't corrected for the strain between the defect and its periodic copies, which is often worth 0.1 eV. The potential's correction, from a cell of 320 atoms (17.7 Å), wasn't applied, since its energies shift there against each other by up to 0.18 eV, which is more than strain would explain, so the cell's size may matter more than usual. By a sum over point charges, the charge's interaction with its copies makes the barrier too high by about 0.5 eV divided by the static permittivity, which wasn't calculated.", "On the potential's vacancy and saddle, r²SCAN found forces of 0.08 eV/Å (rms). Relaxing the vacancy in r²SCAN moved atoms by up to 0.02 Å. That took 1 step for the vacancy.", "Of 26 candidate hops, the potential has a finished band for 10. With no correction for the cell's size, it has the limiting hop's top at 0.96 eV. The lowest hop that this calculation left to the potential is one from O3 to O3, of 3.08 Å in the ac plane, with its top at 0.51 eV. Those with no finished band include one from O2 to O1, of 3.52 Å, whose roughly relaxed middle lies at 1.31 eV.", "By the potential alone, on structures that it relaxed and with its size corrections, joining hops into one network in the ab plane takes 0.04 eV more than its own easiest path.", "Joining hops into one network in all three directions takes 0.97 eV, by a calculation that rests partly on structures which only the potential relaxed.", "In the supercell the potential has 0.96 eV for the saddle that limits its own easiest path, and on the same structures, with no atom moved, a second potential, PET-OMat, has 0.91 eV.", "The remaining notes are on the crystal's structure and ground state.", "Another structure of this formula, one from the Materials Project in space group Pnma, lies 23 meV per atom below the crystal."]}, "run_times": {"this_property": ["The learned potential PET-MAD, relaxations and nudged elastic bands for a vacancy's hops, then single points of the smaller cell in PET-OMat (79 atoms, at least 10 paths, minima and saddles relaxed again with 319 atoms): 46 min on 16 vCPUs (AMD EPYC).", "The learned potential PET-MAD, finite-difference Hessian to precondition DFT's steps, 11 runs (79 atoms): 57 to 70 s each on 4 vCPUs (Intel Xeon), summing to 11 min.", "r²SCAN single point, 18 runs (79 atoms, 1 k-point, charged cell): 22 to 29 s each on 4 vCPUs (AMD EPYC), summing to 7.6 min.", "Together these used 14 vCPU-hours."]}}